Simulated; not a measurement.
{"formula": "ScMgPt2", "space_group": "P4/mmm", "property": "phonon-limited electrical resistivity", "method": {"name": "An attempt at harmonic phonons and their coupling to the electrons by linear response in r²SCAN, without spin–orbit coupling", "program": "dft", "known_error": "In our tests, several metals that have been made had an imaginary phonon in PBEsol, and of the 48 that didn't, three had one in r²SCAN."}, "values": {"resistivity_300K_microohm_cm": null}, "structure": {"cell": {"a": 3.338, "c": 5.963}, "sites": [["Sc", "1a", 0, 0, 0], ["Mg", "1b", 0, 0, 0.5], ["Pt", "2h", 0.5, 0.5, 0.2544]], "relaxed_in": "r²SCAN", "starting_structure": "a calculated one from the Open Quantum Materials Database"}, "ground_state": {"method": "r²SCAN", "program": "dft", "energy_above_hull_meV_per_atom": 0, "magnetic_order": "none"}, "notes_on_the_results": {"notes": ["No value is given. In r²SCAN it has an imaginary harmonic phonon, of 2.8i meV at q = (0.25, 0.25, 0) in the reciprocal axes of the cell that is given. The crystal may distort, or be held by its atoms' own motion, or the functional may be wrong. A mode this small can also come from too few k-points. In that phonon, Pt has 59% of the atoms' mean square displacement, Mg 28% and Sc 13%. That displacement is 100% in the plane of a and b. Of the mean square motion between Pt and its nearest neighbours (Mg, Pt and Sc), 2% is along the bonds and the rest across them. There were 2 runs, in which the phonons' mesh, the k-points and the Fermi surface's mesh stood for supercells of the following widths. At 12, 35 and 117 Å, some phonons came out imaginary between the calculated wavevectors. At 13, 40 and 120 Å, a calculated phonon was imaginary, at 2.8i meV. Spin–orbit coupling is left out, which may matter with Pt."]}, "run_times": {"this_property": ["r²SCAN single point (4 atoms, 128 k-points): 4 s on 4 vCPUs (Intel Xeon).", "r²SCAN relaxation (4 atoms, 576 k-points, 4 steps): 12 s on 4 vCPUs (Intel Xeon).", "r²SCAN relaxation (4 atoms, 3,150 k-points, 4 steps): 13 s on 16 vCPUs (Intel Xeon).", "r²SCAN DFPT electron–phonon coupling with its ground state, Boltzmann resistivity and Eliashberg equations, completed despite an imaginary phonon (4 atoms, 486 k-points, 18-point q-mesh, 18,000-point fine k- and q-mesh): 32 min on 16 vCPUs (Intel Xeon).", "r²SCAN DFPT electron–phonon coupling with its ground state, Boltzmann resistivity and Eliashberg equations, stopped early after an imaginary phonon (4 atoms, 864 k-points, 32-point q-mesh): 92 s on 60 vCPUs (Intel Xeon).", "Together these used 10 vCPU-hours."]}}